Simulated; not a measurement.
{"property": "adsorption energy", "adsorbate": "PH3", "adsorbate_name": "phosphine", "adsorbate_formula": "H3P", "surface": "bare tetragonal SrTiO₃(001), TiO₂-ended", "series": ["Adsorption of the hydrides of Si, P, S and Cl on bare tetragonal SrTiO₃(001), TiO₂-ended, changing the element"], "definition": "The energy of the slab with one adsorbate, less those of the relaxed clean slab and the free adsorbate, so that a negative one means binding. It has no zero-point, thermal or spin–orbit term.", "method": "Plane-wave PAW DFT, with a dipole correction and Gaussian smearing of 0.01 eV, extrapolated to none. r²SCAN+rVV10 relaxed the slabs at a cutoff of 570 eV with a shifted 2×2 mesh. rev-vdW-DF2, RPBE-D3, HSE06-D3 and ωB97M-V are self-consistent single points on those structures, at 510 eV (570 for ωB97M-V). D3 is the dftd3 library's, with zero damping for RPBE and Becke–Johnson damping for HSE06. The free adsorbate is in a box, at Γ. The DFT code's cutoffs are the middle of a smooth edge, and its single points have its search for lower electronic states. The slab's runs have no spin, and that with the adsorbate was tested for a magnetic state.", "slab": "The slab was cut from the bulk crystal, with 5 planes, of which the lowest 2 are held. Its back is bare and relaxed. Its cell has 24 Ti, 64 O and 16 Sr, and one adsorbate on one side, which is 0.83 per nm².", "search": "The learned potential PET-MAD with D3 proposed poses from 80 starts and 48 further moves. DFT took a few steps in 10 trials, and went on to relax 3. The search was for the whole molecule, and didn't look for its reactions, whose products may lie much lower. Starts were put in contact, so a barrier may lie between the gas and a structure here.", "known_errors": "Against 25 measured energies of small molecules on bare MgO, TiO₂ and ZnO, r²SCAN+rVV10 passed our check. It missed them by 0.12 eV on average (20% of their mean), always binding too strongly, and changes between like cases by 0.08 eV (23%). The other methods' errors in the energies were 9% in rev-vdW-DF2, 17% in RPBE-D3, 24% in HSE06-D3 and 19% in ωB97M-V. None of those adsorbates had P, so this case counts as unchecked. In 76 adsorptions of molecules on silicon and, less often, its oxide and nitride, mostly weak ones, the mean differences from our values corrected to CCSD(T) were 8% (0.05 eV) for r²SCAN+rVV10, 10% for rev-vdW-DF2, 12% for ωB97M-V, 15% for RPBE-D3 and 17% for HSE06-D3. In 70 random cases, two searches that were at least as thorough as this one differed by over 0.05 eV in five (by up to 1.2 eV, or about 50%), and in a sixth only one of them found a minimum with the molecule whole. So a lower structure is missed in a few per cent or more. In 25 cases, 1.3 to 2 times the area moved the energy by 0.02 eV on average (1%), and 0.19 at most. In 27 cases on nine crystalline faces, a slab half as thick again moved it by 0.01 eV on average (1%) and 0.08 at most, but on rutile TiO₂(110) the thickness moved it by up to 0.3 eV (12%).", "notes": ["This slab is the plain cut of the crystal's low-temperature form, and leaves out any reconstruction of the real face."], "adsorption_energy_eV": {"r²SCAN+rVV10": -0.68, "rev-vdW-DF2": -0.61, "RPBE-D3": -0.59, "HSE06-D3": -0.83, "ωB97M-V": -0.68}, "agreement": "The 5 functionals agree on the sign. They span 0.24 eV, or 35% of r²SCAN+rVV10's value.", "log10_of_the_desorption_rate_per_s": {"about": "Only an estimate, which takes the binding energy for the barrier. Its prefactor of 1e15 per second is assumed, and could be off by two or three powers of ten. Each 0.1 eV of error in the energy is about another, and r²SCAN+rVV10 mostly binds too strongly, so the true rate is probably higher, and may lie outside the range. A reaction may come first.", "150 °C": {"r²SCAN+rVV10": 7, "range_over_the_functionals": [5, 8]}, "300 °C": {"r²SCAN+rVV10": 9, "range_over_the_functionals": [8, 10]}}, "in_r²SCAN+rVV10": {"geometry": {"about": "A bond here is a distance within 0.4 Å of the sum of two covalent radii, or 0.3 Å with H.", "binding": "Its P is bonded to 1 Ti of the surface.", "bonds_to_the_surface": {"adsorbate P (which had bonds to 3 H) to surface Ti (which had bonds to 5 O)": {"ang": [2.67], "bond_index_ICOBI": [0.36]}}, "height_of_its_lowest_P_over_the_outermost_O_and_Ti_ang": 2.55, "its_most_changed_bonds_free_and_adsorbed_ang": {"P–H": [[1.419, 1.408], [1.419, 1.41], [1.419, 1.416]]}, "angles_free_and_adsorbed_deg": {"at its bonded P": [[92.8, 92.8, 92.8], [97.4, 97.8, 98.3]]}, "largest_move_in_the_slab_but_for_H_ang": {"Ti": 0.08}, "shortest_distance_to_its_periodic_images_ang": 9.13}, "parts_of_the_energy_eV": {"straining_the_slab": 0.08, "straining_the_adsorbate": 0.05, "joining_the_two_in_those_shapes": -0.81}, "rVV10's_term_within_the_whole_eV": -0.16, "bader_charges_e": {"net_on_the_adsorbate's_atoms": 0.08, "at_its_closest_bonds_before_and_after": {"adsorbate P (which had bonds to 3 H)": [1.52, 1.6], "surface Ti (which had bonds to 5 O)": [2.29, 2.27]}}, "dipole_of_the_free_adsorbate_debye": 0.64, "shift_of_the_vacuum_level_on_adsorption_eV": -0.48, "vibrations": {"about": "Harmonic and unscaled. The slab is fixed but for atoms bonded to the adsorbate (unless 6.5 or more times as heavy as their partner), so some modes are partly the slab's. The zero-point change is with all of it fixed. The adsorbed list has only modes with over 12% of their kinetic energy on the adsorbate. Modes against the surface are rough, and those under 100 cm⁻¹ aren't listed.", "free_per_cm": [2404, 2403, 2392, 1132, 1132, 1000], "adsorbed_per_cm": [2467, 2451, 2406, 1119, 1117, 977, 408, 379, 356, 324, 174, 158], "change_of_zero_point_energy_on_adsorption_eV": 0.08}, "other_relaxed_structures": [{"binding": "Its P is near enough to the surface's Ti for a long or partial bond.", "closest_bonds": ["adsorbate P (which had bonds to 3 H) to surface Ti (which had bonds to 5 O), 3.22 Å"], "energy_from_the_same_zero_eV": -0.34}], "structure": {"about": "In Å, from the slab's nearest atom, with z along the outward normal.", "cell_ang": [[11.005, 0.0, 0.0], [0.0, 11.005, 0.0], [0.0, 0.0, 25.0]], "adsorbate": ["P 0.74 0.41 2.54", "H 0.33 -0.15 3.77", "H 2.13 0.22 2.69", "H 0.68 1.77 2.93"], "nearest_atoms_of_the_slab": ["Ti 0.00 0.00 0.00", "O 1.57 1.42 -0.01", "O 1.54 -1.38 -0.01", "O -1.21 1.40 0.00", "O -1.23 -1.35 0.03", "O 4.30 1.41 0.02", "O 4.28 -1.34 0.03", "Ti 2.80 2.78 -0.09", "O 1.53 4.15 0.02", "Ti 2.79 -2.74 -0.08"]}}, "orbital_levels_from_the_vacuum_eV": {"about": "A thin slab's edges differ from a thick crystal's, and may be those of either face. An empty level within 1.2 eV of the vacuum is left out.", "r²SCAN+rVV10": {"clean_slab_over_the_whole_zone": {"highest_filled": -5.5, "lowest_empty": -3.78}, "free_adsorbate": {"highest_filled": -6.95}, "clean_slab_on_the_mesh": {"highest_filled": -5.65, "lowest_empty": -3.76}, "with_the_adsorbate_on_the_mesh": {"highest_filled": -5.18, "lowest_empty": -3.29, "shares_of_those_on_the_adsorbate": [0.0, 0.0]}}, "HSE06": {"clean_slab_over_the_whole_zone": {"highest_filled": -6.16, "lowest_empty": -3.3}, "free_adsorbate": {"highest_filled": -7.51}, "clean_slab_on_the_mesh": {"highest_filled": -6.31, "lowest_empty": -3.28}, "with_the_adsorbate_on_the_mesh": {"highest_filled": -5.84, "lowest_empty": -2.8, "shares_of_those_on_the_adsorbate": [0.0, 0.0]}}}, "runs_below": "They are those on the slab with its adsorbate, and any that ran out of memory. The references' had like inputs, and are left out with their warnings. The first steps were stopped after six on purpose, which the DFT code can call a failure.", "run_times": ["search for poses with the learned potential PET-MAD-S 1.6.0 and D3 (108 atoms): 1,614 s on 16 vCPUs (AMD EPYC).", "r²SCAN+rVV10 first steps from several poses in the DFT code, 3 runs (108 atoms): 606 to 1,280 s each on 8 vCPUs (AMD EPYC, Intel Xeon).", "r²SCAN+rVV10 relaxation, 3 runs (108 atoms): 184 to 505 s each on 8 vCPUs (AMD EPYC, Intel Xeon).", "r²SCAN+rVV10 forces at displaced structures, for vibrations, in the DFT code (108 atoms): 2,740 s on 8 vCPUs (Intel Xeon).", "r²SCAN+rVV10 single point, 2 runs (108 atoms): 335 to 656 s each on 16 vCPUs (Intel Xeon).", "rev-vdW-DF2 and RPBE single points (108 atoms): 159 s on 8 vCPUs (Intel Xeon).", "run in the DFT code that needed more memory, 4 runs: 499 to 2,116 s each on 8 vCPUs (AMD EPYC, Intel Xeon).", "HSE06 single point (108 atoms): 646 s on 16 vCPUs (AMD EPYC).", "ωB97M-V single point (108 atoms): 3,071 s on 16 vCPUs (Intel Xeon)."]}